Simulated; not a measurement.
{"formula": "UHCl2", "space_group": "P6_3/mmc", "property": "Bader charges", "method": {"name": "r²SCAN+rVV10, with Bader's analysis of the density", "program": "our DFT code", "known_error": "In our tests on over 100 crystals, our DFT code's and VASP's mean charges of an element differed by 0.01 e in the median, and by about 0.3 e at most, in perchlorates, where our DFT code's match a calculation with all the electrons."}, "notes": ["A Bader charge is not an oxidation state: in a salt it's usually smaller, and in an alloy it also counts how the atoms share the space.", "Our own script averages the atoms' charges, and gives any maximum of the density on a bond between two like atoms of a non-metal or metalloid to those atoms.", "The values leave out spin–orbit coupling.", "The remaining notes are on the crystal's structure and ground state.", "A partly filled 5f shell has several states in r²SCAN, and a calculation can end in one that is up to 0.1 eV per atom above the lowest, with another gap and another ranking of the magnetic orders.", "The ground state's moments on uranium are the spins alone, without the orbital moments that spin–orbit coupling brings. The real moments on uranium, and their order, may be quite different, or they may vanish.", "r²SCAN puts the filled 5f levels of uranium too high and the empty ones too low, so the real gap may be much wider than r²SCAN's, as it was by 1.5 to 2 eV in our tests of three dioxides.", "With spin–orbit coupling a gap in r²SCAN+rVV10 is usually too narrow, so it needn't be nearer the real one than the gap without.", "r²SCAN+rVV10 can choose the wrong magnetic order, or give one to a crystal that really has none."], "caution": "The crystal's structure or ground state is in some doubt; see the notes after the results.", "structure": {"cell": {"a": 3.915, "c": 12.89}, "sites": [["U", "2b", 0, 0, 0.25], ["H", "2c", "1/3", "2/3", 0.25], ["Cl", "4f", "1/3", "2/3", 0.6113]], "relaxed_in": "r²SCAN+rVV10", "starting_structure": "a calculated one from the Open Quantum Materials Database"}, "values": {"mean_charges_e": {"U": 2.0, "H": -0.59, "Cl": -0.7}, "mean_basin_volumes_Å3": {"U": 19.9, "H": 7.1, "Cl": 29.2}}, "ground_state": {"method": "r²SCAN+rVV10", "program": "our DFT code", "energy_above_hull_meV_per_atom": 19, "magnetic_order": "antiferromagnetic"}, "notes_on_the_results": {"notes": ["The remaining notes are on the crystal's structure and ground state.", "In its magnetic order, a distortion strains the crystal by up to 0.2% and shifts atoms by up to 0.02 Å, which is averaged out in the structure that is given."]}, "run_times": {"this_property": ["Our DFT code, r²SCAN+rVV10 single point with Bader charges (16 atoms, 112 k-points, spin-polarised): 42 s on 16 vCPUs (Intel Xeon)."]}}